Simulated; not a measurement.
{"formula": "K2FeCr2O8·2H2O", "space_group": "P-1", "property": "effective masses", "method": {"name": "r²SCAN+U without spin–orbit coupling or phonons, as the bare bands' conductivity masses, averaged over each edge's carriers at 300 K", "program": "The DFT code and BoltzTraP2 26.3.1"}, "notes": ["A carrier's mass is the harmonic mean over directions.", "The distance to the next band is the least at one k-point, among the states within 0.1 eV of the edge.", "A density-of-states mass is that of one band with both spins which would hold as many carriers.", "The moments are held in their order, which a real crystal may have lost at 300 K. Another order, even of nearly the same energy, can halve or double a heavy mass.", "Values are capped at 50 mₑ. A heavier mass is only rough, and the interpolation's noise can make it far too light.", "These masses can depend strongly on the U, and with the same U two codes differed by a quarter in one of our tests. Real carriers in such a crystal may hop as small polarons, which are left out.", "Coordinates of k are in the reciprocal axes of the conventional cell.", "The remaining notes are on the crystal's structure and ground state.", "In our tests on oxides, the gap in r²SCAN with a U missed measured ones by 0.5 eV on average, and was about as often too wide as too narrow.", "r²SCAN+U can choose the wrong magnetic order, or give one to a crystal that really has none."], "caution": "Some of these results are doubtful; see the notes after them.", "values": {"electron_mass_mₑ": 8.1, "electron_masses_by_direction_mₑ": {"at 5° from a": 5.0, "at 4° from c": 8.7, "at 4° from the normal to the ac plane": 18}, "electron_density_of_states_mass_mₑ": 6.4, "effective_density_of_conduction_states_at_300_K_per_cm3": 4e+20, "conduction_bottom_at": "zone-boundary point k = (0.5, −0.5, 0)", "distance_to_the_next_conduction_band_of_its_spin_eV": 0.03, "distance_to_the_conduction_bottom_of_the_other_spin_eV": 0.03, "hole_mass_mₑ": "over 50", "hole_masses_by_direction_mₑ": {"at 16° from [110]": "over 50", "at 12° from c": "over 50", "at 2° from [1−10]": "over 50"}, "hole_density_of_states_mass_mₑ": 19, "effective_density_of_valence_states_at_300_K_per_cm3": 2.1e+21, "valence_top_at": "near k = (0.21, 0.29, −0.5)", "distance_to_the_next_valence_band_of_its_spin_eV": 1.92, "distance_to_the_valence_top_of_the_other_spin_eV": 1.12}, "structure": {"cell": {"a": 5.649, "b": 6.38, "c": 7.371, "alpha": 109.72, "beta": 96.99, "gamma": 105.29}, "sites": [["K", "2i", 0.2763, 0.6695, 0.2657], ["Fe", "1a", 0, 0, 0], ["Cr", "2i", 0.3637, 0.6992, 0.7743], ["O", "2i", 0.041, 0.0054, 0.2983], ["O", "2i", 0.1494, 0.7303, 0.9109], ["O", "2i", 0.2714, 0.4316, 0.6085], ["O", "2i", 0.3618, 0.2508, 0.0834], ["O", "2i", 0.393, 0.8865, 0.6665], ["H", "2i", 0.127, 0.9996, 0.6791], ["H", "2i", 0.1492, 0.1578, 0.3997]], "relaxed_in": "r²SCAN+U (U = 2.5 eV on Fe and 1 eV on Cr)", "starting_structure": "a calculated one from the Open Quantum Materials Database"}, "ground_state": {"method": "r²SCAN+U", "program": "dft", "energy_above_hull_meV_per_atom": 22, "magnetic_order": "ferromagnetic", "kind_of_order_is_decided_in_this_method": false}, "notes_on_the_results": {"notes": ["Holes, whose edge lies at a point near k = (0.21, 0.29, −0.5): 50 mₑ at 16° from [110], 220 at 12° from c and 320 at 2° from [1−10], with a harmonic mean of 110. Their density-of-states mass, that of one band with both spins which would hold as many carriers as all their valleys do, is 19.1 mₑ. At the edge's own wavevector, the next band of its spin lies 2.07 eV lower. Among the states within 0.1 eV of the edge, that vertical distance falls to about 1.92 eV. The other spin's edge lies about 1.12 eV lower.", "The remaining notes are on the crystal's structure and ground state.", "The magnetic order is undecided, since the lowest states are too close to rank with confidence."], "on_the_method": {"known_error": "We have no test on magnets or on bands as narrow as its electrons' and holes', whose masses depend strongly on the functional and the U, and whose real carriers often hop as small polarons."}}, "run_times": {"this_property": ["r²SCAN+U single point with band energies, 6 runs (19 atoms, 210 k-points, spin-polarised): from 13 s (bands at 1 k-point) to 1.8 min (bands at 311 k-points) on 16 vCPUs, summing to 5.7 min.", "BoltzTraP2, band interpolation and Boltzmann transport (19 atoms, 9 bands, 448 irreducible k-points): 8 s on 4 vCPUs (AMD EPYC).", "Together these used 91 vCPU-minutes."]}}